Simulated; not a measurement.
{"formula": "BaIr2Ge2", "space_group": "I4/mmm", "property": "electric field gradients and quadrupole couplings", "method": {"name": "r²SCAN", "program": "dft", "known_error": "These runs use's own PAW data, which differ from the ground state's."}, "notes": ["The gradients are for atoms at rest. Vzz is the tensor's principal value of largest size. A coupling is the size of eQVzz/h, for the isotope's tabulated quadrupole moment Q (Stone, IAEA, INDC(NDS)-0833, 2021).", "Spin–orbit coupling is left out, which can move the gradients at and beside Ir. In our tests it moved some heavy elements' by next to nothing, and Bi's in Bi₂Se₃ by over half."], "caution": "Some of these results are doubtful; see the notes after them.", "values": {"sites": {"Ba": {"Vzz_1e21_V_per_m2": -12.7, "asymmetry": 0.0, "isotope": "137Ba", "quadrupole_coupling_size_MHz": 72.7, "highest_NQR_line_MHz": 36.4}, "Ir": {"Vzz_1e21_V_per_m2": 10.6, "asymmetry": 0.0, "Vzz_axis": "along c", "isotope": "191Ir", "quadrupole_coupling_size_MHz": 208, "highest_NQR_line_MHz": 104}, "Ge": {"Vzz_1e21_V_per_m2": 3.45, "asymmetry": 0.0, "isotope": "73Ge", "quadrupole_coupling_size_MHz": 16.3, "highest_NQR_line_MHz": 2.72}}}, "structure": {"cell": {"a": 4.192, "c": 12.153}, "sites": [["Ba", "2a", 0, 0, 0], ["Ir", "4d", 0, 0.5, 0.25], ["Ge", "4e", 0, 0, 0.3541]], "relaxed_in": "r²SCAN", "starting_structure": "a calculated one from the Open Quantum Materials Database"}, "ground_state": {"method": "r²SCAN", "program": "dft", "energy_above_hull_meV_per_atom": 0, "magnetic_order": "none"}, "notes_on_the_results": {"notes": ["By Löwdin's projections in the DFT code, Ir's d orbitals hold 8.10 electrons, and dxy + dx²−y² − (dxz + dyz)/2 − dz² is −0.22, with z along the axis of Vzz. These counts move charge from anions to cations, so they compare only between sites with like neighbours, and to about 0.03 electron. A positive imbalance makes Vzz more positive, but uneven p orbitals, which aren't counted, often outweigh it.", "The gradient at Ir is less sure than the known error says.", "At Ba and Ge, a coarser mesh of k-points may change the gradient by up to a quarter, or by 0.04 × 10²¹ V/m² where it is small."]}, "run_times": {"this_property": ["r²SCAN single point with electric field gradients (5 atoms, 4,000 k-points): 47 s on 4 vCPUs (Intel Xeon).", "r²SCAN single point with electric field gradients on a coarser k-mesh as a check (5 atoms, 1,728 k-points): 25 s on 4 vCPUs (Intel Xeon).", "r²SCAN single point (5 atoms, 800 k-points): 11 s on 4 vCPUs (AMD EPYC).", "Together these used 5.5 vCPU-minutes."]}}